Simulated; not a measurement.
{"formula": "ZrO2", "space_group": "Pca2_1", "property": "point defect", "of": {"defect": "interstitial Ta"}, "method": {"name": "r²SCAN supercell at one k-point, searched from several starting structures in PBEsol, corrected for its size, and set against HSE06's band edges", "program": "VASP 6.6.1, with our DFT code for the band edges and the permittivity, and pydefect 0.10.1 for the correction", "known_error": "Twenty-nine levels of Ti to Cu, nearly all in tetrahedral semiconductors, were 0.2 eV from measured ones on average, but both in gaps of over 3.5 eV were 0.8 too high; formation energies were 0.5 eV off for Schottky and Frenkel pairs, nearly all in halides, and a like calculation of neutral oxygen vacancies was 0.8 eV off; those tests had no 4d or 5d guest."}, "notes": ["Charges from +5 to +1 were calculated, in a supercell of 96 atoms whose images lie 10.6 Å apart. There, at one mean-value k-point, away from Γ, VASP relaxed 27 defect structures with PBEsol, and then, with r²SCAN, the best at each charge that the defect held. A relaxation stops, often at its first step in the second functional, once it is predicted to gain under 4 meV more in the first or 8 meV in the second, and that gain is counted. One that runs out of steps may have up to 50 meV left. The size correction (after Kumagai and Oba) uses a static permittivity of 22 to 28 by axis.", "Each charge's spin was chosen at a k-point that splits degenerate levels, and in PBEsol unless another came close there, so a higher one may be the true one. Only its likeliest places were calculated, so a lower one may have been missed. Only the nearest neighbours are listed, so longer bonds may be left out.", "Spin–orbit coupling is left out, though it is strong in the 5d shell of Ta, so any level or spin that involves that shell is less sure.", "The remaining notes are on the crystal's structure and ground state.", "The gap in r²SCAN is typically 20 to 30% too narrow, by our tests."], "caution": "Some of these results are doubtful; see the notes after them.", "structure": {"cell": {"a": 5.287, "b": 5.073, "c": 5.098}, "sites": [["Zr", "4a", 0.0306, 0.2336, 0], ["O", "4a", 0.1342, 0.4323, 0.3582], ["O", "4a", 0.2294, 0.9637, 0.7512]], "relaxed_in": "r²SCAN", "starting_structure": "a calculated one from the Materials Project"}, "values": {"stable_charges": null, "transition_levels": null, "formation_energy_with_fermi_level_at_valence_band_top_eV": null, "formation_energy_with_fermi_level_in_mid_gap_eV": null}, "ground_state": {"method": "r²SCAN", "program": "our DFT code", "energy_above_hull_meV_per_atom": 17, "magnetic_order": "none"}, "notes_on_the_results": {"notes": ["The band edges are HSE06's, by our DFT code, 5.5 eV apart. Aligned by the mean electrostatic potential, HSE06's valence-band top lies 0.73 eV below r²SCAN's, and its conduction-band bottom 0.38 eV above r²SCAN's, whose gap is 4.39 eV with the supercell's settings. Unless it is said below, a deep level stays put while those edges move, so its depth changes by that edge's shift.", "The defect's levels aren't settled, since at a charge of +5 the whole cell rearranged. Started from the same rearrangement, the perfect supercell gains nothing that matters in PBEsol, so the rearrangement is the defect's own, and reaches too far for this cell.", "The study goes on without counting those runs of the defect, so none of the numbers below is settled. As the Fermi level rises through the gap, the defect's charge goes from +5 to +4, then +3, then +1, then 0. (+5/+4) lies 2.78 eV above the valence-band top and 2.71 eV below the conduction-band bottom. (+4/+3) lies 3.14 eV above the valence-band top and 2.35 eV below the conduction-band bottom. (+3/+1) lies 3.34 eV above the valence-band top and 2.15 eV below the conduction-band bottom. It takes more than one electron at once, but there the charge +2 lies 0.00 eV higher, so near that a negative U isn't shown. (+1/0) isn't settled: at a charge of 0, its electron might trap itself in so polar a crystal, and no distortion that would trap it was calculated. It isn't known whether the defect can turn negative.", "At a charge of +3, with two unpaired electrons and 54% of the atoms' spin on one Ta, it has 6 O at 1.97 to 2.16 Å. At a charge of +4, with one unpaired electron and 55% of the atoms' spin on one Ta, it has 6 O at 1.92 to 2.21 Å. At a charge of +1, it has 7 O at 2.09 to 2.36 Å. At a charge of +5, it has 7 O at 1.91 to 2.27 Å.", "Formation energy, not settled: 2.86 eV with the Fermi level in mid-gap (−10.88 eV at the valence-band top and 7.19 eV or less at the conduction-band bottom), under the conditions of growth that favour the defect most, with a chemical potential, counted from the element at 0 K, of 0.00 eV for Ta, in equilibrium with elemental Ta. Where the energy is below zero, the defect would form until it had moved the Fermi level.", "At a charge of +4 the defect can capture a hole from the valence-band top, which frees 2.78 eV. Its luminescence isn't settled, since its levels aren't, so these numbers are only for information. The atoms then move, by 4.1 amu^½ Å in mass-weighted distance, and give 0.82 eV to phonons, so the emission peaks at 1.97 eV. Of that relaxation, 0.40 eV is the correction for the cell's size, mostly for the ions' polarisation beyond it. The motion and its forces are only those within the cell. By the forces that set off that motion, the phonons' mean energy is 80 meV, and so the Huang–Rhys factor is 10. That makes the band 0.60 eV wide at half its height in the cold, and 0.63 eV at 300 K. The two states' parabolas cross 1.2 eV up, which is the classical barrier to capture without light. Any error in HSE06's gap passes into these energies.", "At a charge of +5 at least one starting structure didn't settle, or rearranged the whole cell, and is left out. Where Ta has a partly filled d or f shell, its levels are less sure, since r²SCAN misplaces such a shell. The spin isn't settled, since with no unpaired electrons the charge of +3 lies only about 0.05 eV higher than with two. At a charge of +5 the correction for the cell's size is 2.4 eV. It takes the charge as a point, and hasn't been tested here at so high a charge, so what rests on that state is less sure than usual.", "These further numbers aren't settled. Another state at a charge of +5 isn't counted, since the whole cell rearranged. If it is counted, then by r²SCAN's own states, at +5, +4, +3, +2 and +1, (+5/+1) lies 1.76 eV below the conduction-band bottom. The formation energy in mid-gap is then 0.54 eV, under the conditions of growth that favour the defect most. With a calculated band mass of 2.2 free-electron masses, a hydrogen-like model would bind the electron at a charge of 0 by roughly 0.046 eV.", "No functional gave this defect settled charges or levels, so there are none to compare. The defect wasn't calculated in DD-RSH-CAM.", "Across a series of dopants between the atoms in this crystal, r²SCAN and HSE06 agree on the trend of the levels that both give as values. Among 10 dopants, 40 pairs of those levels have the same charges and lie at least 5% of the gap apart in some functional, and both put 40 of these pairs in the same order. That leaves out any level that one of them doesn't settle, on which they may agree less. On whether a dopant can turn positive, negative, both or neither anywhere in the gap, they agree for 10 of the 10 whose stable charges both give. DD-RSH-CAM has too few of those levels to be compared.", "The remaining notes are on the crystal's structure and ground state.", "The crystal lies 17 meV per atom above another structure of this formula, a measured one (COD 2300296) in space group P2_1/c."]}, "run_times": {"this_property": ["Our DFT code, r²SCAN single point (12 atoms, 72 k-points): 4 s on 4 vCPUs (AMD EPYC).", "Our DFT code, HSE06 single point with band energies (12 atoms, 36 k-points, bands at 8 k-points): 55 s on 16 vCPUs (Intel Xeon).", "Our DFT code, r²SCAN single point with band energies (12 atoms, 128 k-points, bands at 4 k-points): 6 s on 4 vCPUs (AMD EPYC).", "Our DFT code, r²SCAN DFPT Γ-point phonons, permittivity and Born charges with their ground state (12 atoms, 72 k-points, further k-points of its own for the field's response): 13 s on 16 vCPUs (AMD EPYC).", "pydefect, finite-size charge corrections, 40 runs: 1 to 3 s each on 4 vCPUs, summing to 90 s.", "Its runs, timed or not, include those on the perfect crystal, and any on an element, but not those behind its hull of competing phases."]}}